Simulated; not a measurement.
{"formula": "Cs2RbTlF6", "space_group": "Fm-3m", "property": "effective masses", "method": {"name": "r²SCAN without spin–orbit coupling or phonons, as the bare bands' conductivity masses, averaged over each edge's carriers at 300 K", "program": "The DFT code and BoltzTraP2 26.3.1", "known_error": "In our tests against HSE06 with spin–orbit coupling, r²SCAN's mean masses were 8% off for the electrons of 12 semiconductors and 13% off for the holes of nine, which were mostly too light."}, "notes": ["The distance to the next band is the least at one k-point, among the states within 0.1 eV of the edge.", "Spin–orbit coupling on its heavy atoms can change the masses markedly.", "The remaining notes are on the crystal's structure and ground state.", "The gap of a halide in r²SCAN is typically 25 to 35% too narrow, by our tests."], "values": {"electron_mass_mₑ": 0.8, "electron_density_of_states_mass_mₑ": 0.77, "effective_density_of_conduction_states_at_300_K_per_cm3": 1.7e+19, "conduction_bottom_at": "Γ", "distance_to_the_next_conduction_band_eV": 3.41, "hole_mass_mₑ": 2.4, "hole_density_of_states_mass_mₑ": 15, "effective_density_of_valence_states_at_300_K_per_cm3": 1.5e+21, "valence_top_at": "L", "distance_to_the_next_valence_band_eV": 0.0}, "structure": {"cell": {"a": 9.606}, "sites": [["Cs", "8c", 0.25, 0.25, 0.25], ["Rb", "4a", 0, 0, 0], ["Tl", "4b", 0.5, 0.5, 0.5], ["F", "24e", 0.2746, 0, 0]], "relaxed_in": "r²SCAN", "starting_structure": "a calculated one from the Materials Project"}, "ground_state": {"method": "r²SCAN", "program": "dft", "energy_above_hull_meV_per_atom": 7, "magnetic_order": "none"}, "notes_on_the_results": {"notes": ["Two bands meet at the valence top, to within 5 meV.", "The remaining notes are on the crystal's structure and ground state.", "The crystal lies 7 meV per atom above another structure of this formula, one from OQMD in space group P2_1/c."]}, "run_times": {"this_property": ["r²SCAN single point with band energies, 4 runs (10 atoms, 4×4×4 k-mesh): from 5 s (bands at 1 k-point) to 16 s (bands at 96 k-points) on 4 vCPUs (AMD EPYC), summing to 34 s.", "r²SCAN single point with band energies, 3 runs (10 atoms, 4×4×4 k-mesh): from 9 s (bands at 320 k-points) to 11 s (bands at 247 k-points) on 16 vCPUs (AMD EPYC), summing to 30 s.", "BoltzTraP2, band interpolation and Boltzmann transport (10 atoms, 3 bands, 345 irreducible k-points): 10 s on 4 vCPUs (Intel Xeon).", "Together these used 11 vCPU-minutes."]}}